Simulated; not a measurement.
{"formula": "Zr3TiSn2", "space_group": "Ibam", "property": "Bader charges", "method": {"name": "r²SCAN, with Bader's analysis of the density", "program": "our DFT code", "known_error": "In our tests on over 100 crystals, our DFT code's and VASP's mean charges of an element differed by 0.01 e in the median, and by about 0.3 e at most, in perchlorates, where our DFT code's match a calculation with all the electrons."}, "notes": ["Sites are numbered by element in the order of the structure's list, and are given only where an element's atoms differ by 0.05 e or more.", "A Bader charge is not an oxidation state: in a salt it's usually smaller, and in an alloy it also counts how the atoms share the space.", "Our own script averages the atoms' charges, and gives any maximum of the density on a bond between two like atoms of a non-metal or metalloid to those atoms.", "Electrons between the atoms, as in an electride, count as an atom's unless the density has a maximum there.", "The values leave out spin–orbit coupling.", "The remaining notes are on the crystal's structure and ground state.", "r²SCAN can give a metal moments that are too large, or that the real one lacks, and can choose the wrong order."], "values": {"mean_charges_e": {"Zr": 1.04, "Ti": 0.68, "Sn": -1.89}, "charges_of_unlike_sites_e": {"Zr1": 0.64, "Zr2": 1.24}, "mean_basin_volumes_Å3": {"Zr": 18.3, "Ti": 15.0, "Sn": 31.4}}, "structure": {"cell": {"a": 5.78, "b": 15.899, "c": 5.771}, "sites": [["Zr", "4a", 0, 0, 0.25], ["Zr", "8j", 0.2429, 0.1791, 0], ["Ti", "4b", 0.5, 0, 0.25], ["Sn", "8j", 0.2393, 0.3651, 0]], "relaxed_in": "r²SCAN", "starting_structure": "a calculated one from the Alexandria database"}, "ground_state": {"method": "r²SCAN", "program": "our DFT code", "energy_above_hull_meV_per_atom": 34, "magnetic_order": "antiferromagnetic"}, "notes_on_the_results": {"notes": ["The remaining notes are on the crystal's structure and ground state.", "The crystal's relaxation began in space group C2/c with 12 atoms in the primitive cell, and ended within 0.03 Å of the higher symmetry of space group Ibam."]}, "run_times": {"this_property": ["Our DFT code, r²SCAN single point with Bader charges (24 atoms, 180 k-points, spin-polarised): 3.4 min on 16 vCPUs (Intel Xeon)."]}}